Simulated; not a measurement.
{"material": "amorphous Al₅₄B₂₆Si₂₀ oxide", "nominal_atomic_percent": {"Al": 20.77, "B": 10.0, "O": 61.54, "Si": 7.69}, "how_its_cells_were_made": "The learned potential PET-MAD-S 1.6 cooled 6 melts of about 100 atoms (starting temperature 3300 to 4400 K) at 92 to 120 K/ps, with its pressure corrected to DFT's, to 45% of their starting temperature, and then to 300 K in a few ps. VASP, in r²SCAN+rVV10 without spin, then relaxed each glass's atoms and volume at 0 K. Springs kept the hot anions from pairing. So fast a quench leaves more disorder than a real glass has, and the composition may really crystallise or unmix.", "cell": "Number 6 of 6. One cell's values scatter about the glass's.", "atoms_in_the_cell": {"Al": 20, "B": 10, "O": 61, "Si": 8}, "structure": {"method": "A learned potential's quench, last relaxed in r²SCAN+rVV10 by our DFT code.", "cubic_cell_side_angstrom": 10.62, "positions_angstrom": {"Al": [[5.51, 10.59, 3.12], [8.17, 0.33, 3.58], [10.26, 6.33, 3.98], [2.58, 8.11, 9.3], [4.05, 3.75, 6.46], [1.44, 9.85, 4.37], [9.64, 0.09, 1.26], [7.05, 4.38, 7.5], [8.28, 6.43, 5.71], [7.0, 0.95, 0.52], [8.06, 8.56, 10.35], [8.13, 6.29, 9.1], [6.81, 4.21, 3.78], [5.61, 7.83, 2.14], [5.28, 6.41, 5.28], [2.71, 4.99, 4.13], [5.86, 0.74, 8.64], [2.99, 5.73, 0.09], [0.29, 6.86, 0.35], [4.1, 10.42, 0.71]], "B": [[10.35, 8.28, 8.48], [4.82, 5.22, 1.66], [2.74, 0.93, 8.1], [1.18, 3.83, 7.16], [4.71, 0.97, 6.49], [10.61, 4.46, 5.27], [6.7, 8.48, 4.61], [10.35, 8.55, 5.93], [8.49, 2.67, 2.08], [2.52, 9.57, 6.75]], "O": [[8.74, 6.97, 3.31], [3.27, 8.87, 7.77], [1.76, 8.94, 2.9], [6.12, 1.28, 6.83], [3.3, 6.58, 9.27], [0.75, 7.92, 9.38], [2.04, 1.36, 9.19], [0.56, 4.54, 8.17], [4.13, 1.13, 7.97], [4.01, 1.99, 5.73], [6.86, 0.74, 2.3], [9.26, 1.52, 2.3], [5.39, 4.11, 7.43], [5.44, 0.52, 10.45], [5.15, 7.55, 6.57], [9.54, 8.01, 0.85], [3.86, 4.52, 1.0], [2.48, 3.61, 7.17], [6.39, 2.84, 4.75], [5.62, 4.76, 2.65], [5.71, 7.66, 3.96], [2.1, 0.2, 7.14], [8.26, 10.33, 0.17], [8.26, 3.66, 2.89], [7.23, 8.34, 1.68], [7.29, 1.72, 9.31], [7.55, 8.05, 5.51], [2.84, 9.66, 10.23], [0.08, 8.75, 7.26], [2.83, 3.31, 3.83], [7.81, 2.62, 0.8], [0.98, 5.21, 4.6], [8.29, 1.1, 5.1], [1.2, 5.08, 0.06], [2.94, 6.49, 3.27], [9.68, 5.82, 9.97], [4.0, 5.18, 5.34], [0.32, 3.48, 6.12], [7.04, 7.23, 9.99], [7.99, 5.91, 7.38], [4.34, 1.11, 3.36], [8.0, 3.07, 6.9], [5.86, 9.61, 8.31], [9.06, 8.16, 8.86], [4.79, 9.41, 1.97], [4.61, 10.22, 6.09], [4.84, 6.57, 1.3], [2.11, 7.29, 0.82], [1.89, 0.88, 4.29], [0.41, 0.12, 0.31], [10.46, 9.5, 5.01], [6.81, 5.5, 5.07], [6.73, 9.78, 4.13], [9.19, 9.69, 2.7], [0.46, 6.65, 2.42], [2.87, 0.99, 1.07], [10.01, 7.24, 5.58], [7.51, 4.41, 9.29], [9.77, 3.18, 9.89], [9.38, 4.99, 4.96], [2.32, 8.96, 5.6]], "Si": [[8.71, 8.15, 2.27], [4.9, 8.98, 7.19], [1.9, 0.46, 10.54], [8.13, 3.03, 9.82], [7.28, 2.08, 5.86], [0.05, 4.54, 9.66], [3.18, 1.8, 4.21], [1.93, 7.43, 2.46]]}}, "density": {"method": "The volume that VASP's r²SCAN+rVV10 gave after the learned potential's quench.", "known_error": "It was 4% from the measured density (root mean square) in 45 oxide glasses and dense films.", "g_per_cm3": 2.56}, "thermal_conductivity": {"method": "Calculated by the harmonic theory of Allen and Feldman, in r²SCAN+rVV10 without spin, by our plane-wave PAW DFT code. That relaxed the cell's atoms again at its volume, to 0.003 eV/Å, and found its force constants by perturbation theory, at 500 eV and Γ. They were interpolated to 4×4×4 wavevectors, with the long-ranged forces of the Born charges. A mode's diffusivity sums its couplings to the others by the heat flux, and we gave that sum's delta function a Gaussian's standard deviation of 1.6 meV, which is four spacings of the lower half of the modes. The modes have Bose–Einstein statistics, and the structure is frozen at every temperature. Anharmonicity, the long free paths of sound waves, any electrons' heat and a film's interfaces are left out.", "known_error": "It usually reads low, and it failed its check on films. For about 55 bulk oxide glasses at room temperature, it gave a median 0.8 of the measured value, and 0.65 to 1.1 for eight in ten. About a quarter of those were measured as diffusivities, which we multiplied by our own heat capacities. For 19 oxide and nitride films the median was 0.8 too, but that range was 0.5 to 1.6, and it predicted the changes between one laboratory's films no better than assuming none. In–Zn and In–Ga–Zn oxides read 0.45 to 0.75, and no oxide of Hf or Zr could be checked. Other temperatures are nearly unchecked, and the cold values can be much lower still, as Si₃N₄'s was at 100 K.", "at_300_k_w_per_m_k": 0.913, "along_x_y_and_z_at_300_k_w_per_m_k": [0.883, 0.924, 0.932], "by_temperature_w_per_m_k": {"100 K": 0.406, "150 K": 0.594, "200 K": 0.734, "250 K": 0.836, "300 K": 0.913, "400 K": 1.01, "500 K": 1.08, "600 K": 1.12}}, "dielectric_response": {"method": "Perturbation theory in r²SCAN+rVV10 by our DFT code, on a shifted 2×2×2 mesh, with the ions' part from the harmonic modes at Γ. One soft mode can dominate that part in a cell.", "known_error": "These weren't themselves checked against measurements. In 356 oxide cells both constants were a median 2% above those of a method in VASP, whose static constant erred by about 25% against measured oxides. That one was 1.6 to 1.8 times too high for five of nine films with much La or Zr, and only 0.4 to 0.6 of the four highest measured constants, those of Nb₂O₅, SrTa₂O₆, LaLuO₃ and a bismuth borate.", "electronic_dielectric_constant": 2.45, "static_dielectric_constant": 6.13, "mean_born_charges_e": {"Al": 2.74, "B": 2.19, "O": -1.66, "Si": 3.09}}, "run_times": ["r²SCAN+rVV10 relaxation, perturbation theory with a field and Allen–Feldman sums in our DFT code (99 atoms): 336 s on 16 vCPUs (AMD EPYC)."]}